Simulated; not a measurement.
{"formula": "Mg3Se2S", "space_group": "Cc", "property": "point defect", "of": {"defect": "S vacancy"}, "method": {"name": "DD-RSH-CAM supercell at one k-point, with the atoms held where r²SCAN+rVV10 left them after a search in PBEsol, and corrected for its size", "program": "VASP 6.6.1, with our DFT code for the band gap and the permittivities, and pydefect 0.10.1 for the correction", "known_error": "Seven anion vacancies' levels were 0.2 eV from measured ones on average."}, "notes": ["Charges from +2 to −2 were calculated, in a supercell of 48 atoms whose images lie 10.9 Å apart. There, at one mean-value k-point, away from Γ, VASP relaxed 13 defect structures with PBEsol, and then, with r²SCAN+rVV10, the best at each charge that the defect held. A relaxation stops, often at its first step in the second functional, once it is predicted to gain under 4 meV more in the first or 8 meV in the second, and that gain is counted. One that runs out of steps may have up to 50 meV left. The size correction (after Kumagai and Oba) uses a static permittivity of 6.5.", "The remaining notes are on the crystal's structure and ground state.", "The gap in r²SCAN+rVV10 is typically 20 to 30% too narrow, by our tests."], "structure": {"cell": {"a": 7.143, "b": 12.379, "c": 7.138, "beta": 109.4}, "sites": [["Mg", "4a", 0, 0.0774, 0], ["Mg", "4a", 0.0032, 0.2436, 0.5133], ["Mg", "4a", 0.0176, 0.4162, 0.0138], ["Se", "4a", 0.3811, 0.0839, 0.1337], ["Se", "4a", 0.3824, 0.2525, 0.6336], ["S", "4a", 0.3818, 0.4186, 0.1342]], "relaxed_in": "r²SCAN+rVV10", "starting_structure": "a calculated one from the Alexandria database"}, "values": {"host_band_gap_eV": 4.81, "stable_charges": [2, 0, -1], "further_charges_may_be_stable": true, "transition_levels": [{"charges": "+2/0", "above_valence_band_eV": 2.71, "below_conduction_band_eV": 2.1}, {"charges": "0/-1", "above_valence_band_eV": 4.6, "below_conduction_band_eV": 0.21}]}, "ground_state": {"method": "r²SCAN+rVV10", "program": "our DFT code", "energy_above_hull_meV_per_atom": 39, "magnetic_order": "none"}, "notes_on_the_results": {"notes": ["VASP then ran DD-RSH-CAM on five of the defect's structures and on the perfect cell, with the atoms held. Those are the states that were stable in r²SCAN or might become so, and the hybrid hasn't tested any other charge. The valence-band top is the perfect cell's highest level, moved by r²SCAN's step from its k-point to the true top, and the gap of 4.8 eV is DD-RSH-CAM's by our DFT code. DD-RSH-CAM's share of exact exchange falls from 100% at short range to 24% at long range, which is the inverse of the crystal's electronic permittivity, and is half way between at 0.4 Å.", "As the Fermi level rises through the gap, the defect's charge goes from +2 to 0, then −1. (+2/0) lies 2.71 eV above the valence-band top and 2.10 eV below the conduction-band bottom. It takes more than one electron at once, but there the charge +1 lies 0.03 eV higher, so near that a negative U isn't shown. (0/−1) lies 4.60 eV above the valence-band top and 0.21 eV below the conduction-band bottom.", "Counting from the valence-band top, the study from r²SCAN+rVV10's energies, in HSE06's gap of 3.8 eV, has (+2/+1) at 1.87 eV; (+1/0) at 1.95 eV. That puts (+2/+1) 1.98 eV and (+1/0) 1.90 eV below HSE06's conduction-band bottom.", "At a charge of +2, its 4 nearest Mg (at first 2.46 Å away) move about 0.65 Å outwards. At a charge of 0, its 4 nearest Mg (at first 2.46 Å away) move about 0.25 Å inwards. At a charge of −1, with one unpaired electron and 55% of the atoms' spin on four Mg, its 4 nearest Mg (at first 2.46 Å away) move about 0.35 Å inwards."]}, "run_times": {"this_property": ["Our DFT code, r²SCAN DFPT permittivity and Born charges with their ground state (12 atoms, 36 k-points, further k-points of its own for the field's response): 87 s on 4 vCPUs (Intel Xeon Platinum 8259CL).", "Our DFT code, RPA@r²SCAN dielectric matrix at one q-point with its ground state (12 atoms, 3 k-points, 1,242 empty bands, 150 eV screening cutoff): 40 s on 16 vCPUs (AMD EPYC).", "Our DFT code, DD-RSH-CAM single point (12 atoms, 3×3×3 k-mesh): 36 s on 16 vCPUs (AMD EPYC).", "Our DFT code, DD-RSH-CAM's screened stand-in single point with band energies (12 atoms, 3×3×3 k-mesh, bands at 3 k-points): 75 s on 16 vCPUs (AMD EPYC).", "Our DFT code, r²SCAN single point (12 atoms, 36 k-points): 11 s on 4 vCPUs (Intel Xeon Platinum 8488C).", "Our DFT code, r²SCAN single point (12 atoms, 135 k-points): 3 s on one H100 GPU.", "Our DFT code, r²SCAN single point with band energies, 3 runs (12 atoms): from 11 s (36 k-points, bands at 13 k-points) to 34 s (36 k-points, bands at 78 k-points) on 4 vCPUs, summing to 62 s.", "Our DFT code, HSE06 single point with band energies (12 atoms, 3×3×3 k-mesh, bands at 3 k-points): 65 s on 16 vCPUs (AMD EPYC).", "Our DFT code, r²SCAN DFPT Γ-point phonons, permittivity and Born charges with their ground state (12 atoms, 36 k-points, further k-points of its own for the field's response): 52 s on 16 vCPUs (AMD EPYC).", "pydefect, finite-size charge corrections, 18 runs: 2 to 3 s each on 4 vCPUs, summing to 43 s.", "Its runs, timed or not, include those on the perfect crystal, and the semilocal search for the defect's structures."]}}